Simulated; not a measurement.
{"material": "amorphous Nb₇₂Ge₁₄Zr₁₄ oxide", "family": "optical oxide films and glasses", "design": {"base": "Nb", "second": "Ge", "second_percent": 14, "third": "Zr", "third_percent": 14, "fourth": null, "fourth_percent": 0}, "nominal_atomic_percent": {"Ge": 4.17, "Nb": 21.43, "O": 70.24, "Zr": 4.17}, "method": "One cell of this glass, which learned potentials quenched from the melt and DFT then relaxed. One cell's values scatter about the glass's. Springs kept the hot anions from pairing. So fast a quench leaves more disorder than a real glass has, and the composition may really crystallise or unmix. VASP then calculated the cells in r²SCAN+rVV10 at one k-point, without spin. A cell counts as relaxed if no force is over 0.15 eV/Å. A learned potential proposes how the ions follow a strain or a field, and directions in which it slides are pinned. That can leave one cell's modulus a fifth too high. The moduli are Voigt's averages, an upper bound. Neighbours are counted within 1.32 times the cation's usual distance to its three nearest anions, and their means are over the cations. The mean bond length averages each kind of bond's median. The formation energy is from the elements' crystals and molecules, whose runs had their own cutoff and k-meshes, with no correction. The electrons' responses are plain r²SCAN's. The spectrum is of independent electrons on a finer mesh, with the empty bands raised by HSE06's shift. Tauc's line is fitted where α is 30,000 to 200,000 per cm, and no gap is given where it ends well below the cells' lowest transitions. The index is at 633 nm, from ε∞ in a finite field, with that spectrum's dispersion.", "check_against_measurements": {"summary": "Against measurements on dense films and bulk glasses of oxides and oxynitrides, this method's mean error, and its root-mean-square error in a change, were: density 1% low and 5% (45 cases); Young's modulus 18% low and 21% (29 cases); index 1% high and 3% (34 cases); dielectric constant κ 3% low and 37% (76 cases); Tauc gap 13% low and 23% (31 cases, and 1 with no value). Over amorphous materials of all sorts, they were 1% high and 2% for 50 bond lengths, and 1% high and 13% for 53 coordination numbers. No formation energy or thermal conductivity was compared.", "properties": {"density": {"bar": "met", "least_change_taken_as_resolved": "12%"}, "Young's modulus": {"bar": "missed, with an error in a change of 21% (23% among films), against a bar of 11% and 64% for predicting no change", "least_change_taken_as_resolved": "26%"}, "refractive index": {"bar": "missed, with an error in a change of 4.1% among films, against a bar of 3.5% and 19% for predicting no change", "least_change_taken_as_resolved": "7%"}, "dielectric constant κ": {"bar": "missed, with an error in a change of 37% (45% among films), against a bar of 15% and 90% for predicting no change", "least_change_taken_as_resolved": "57%"}, "Tauc gap": {"bar": "missed, with an error in a change of 23%, against a bar of 9% and 39% for predicting no change", "least_change_taken_as_resolved": "26%"}, "mean bond length": {"bar": "missed, with an error in a change of 2.7% among films, against a bar of 2% and 22% for predicting no change", "least_change_taken_as_resolved": "4%"}, "mean coordination number": {"bar": "missed, with an error in a change of 13% (15% among films), against a bar of 10% and 69% for predicting no change", "least_change_taken_as_resolved": "17%"}}}, "atoms_in_the_cell": {"Ge": 4, "Nb": 22, "O": 71, "Zr": 4}, "density_g_per_cm3": 4.198, "youngs_modulus_gpa": 73.132, "mean_coordination": 5.367, "mean_bond_length_angstrom": 1.958, "formation_energy_ev_per_atom": -2.798, "bulk_modulus_gpa": 41.564, "shear_modulus_gpa": 30.301, "failures": [], "structure_from_the_learned_potential": {"cubic_cell_side_angstrom": 11.507, "positions_angstrom": {"Ge": [[5.286, 8.739, 10.573], [0.462, 10.748, 3.821], [8.034, 0.594, 3.633], [1.034, 7.863, 3.918]], "Nb": [[8.863, 7.027, 7.593], [2.511, 2.166, 9.301], [7.971, 3.587, 4.441], [5.253, 5.281, 2.703], [9.08, 9.205, 4.991], [7.25, 3.858, 8.282], [8.06, 4.914, 0.183], [4.229, 5.864, 9.287], [3.698, 10.633, 5.868], [10.865, 4.065, 8.895], [0.115, 0.747, 10.737], [9.077, 10.615, 8.489], [5.789, 0.393, 8.991], [5.785, 7.723, 5.652], [2.013, 1.606, 4.413], [8.597, 8.644, 11.015], [0.466, 7.201, 9.541], [8.037, 1.252, 0.362], [2.381, 7.615, 6.975], [2.51, 3.955, 6.717], [9.913, 6.264, 3.221], [11.262, 5.088, 0.655]], "O": [[5.64, 4.928, 8.387], [6.669, 0.951, 4.656], [6.699, 1.032, 10.541], [3.753, 1.097, 5.158], [0.139, 3.645, 1.673], [3.051, 4.253, 8.582], [10.332, 6.195, 8.572], [4.031, 5.751, 11.07], [4.197, 6.789, 2.443], [9.601, 7.482, 5.988], [5.857, 6.304, 4.464], [0.378, 2.675, 9.679], [2.607, 6.911, 8.873], [6.771, 8.763, 11.492], [0.373, 4.133, 7.428], [4.227, 1.373, 9.302], [5.324, 7.44, 9.414], [8.294, 6.626, 11.044], [10.434, 0.204, 8.841], [4.324, 7.346, 6.796], [9.194, 10.853, 4.01], [8.715, 8.529, 8.834], [8.917, 2.133, 3.737], [4.247, 3.558, 6.08], [9.308, 5.047, 1.823], [7.301, 8.996, 4.944], [1.591, 8.109, 2.28], [1.695, 3.317, 4.987], [2.523, 1.813, 2.722], [6.218, 2.243, 7.983], [2.134, 5.825, 6.439], [9.782, 1.295, 11.333], [1.755, 5.326, 0.967], [0.324, 10.48, 2.154], [0.687, 8.056, 7.836], [9.069, 5.085, 4.504], [2.133, 10.866, 4.578], [7.517, 0.005, 8.079], [6.984, 7.565, 7.001], [7.786, 2.934, 0.92], [2.197, 2.144, 7.383], [6.404, 3.798, 3.571], [3.973, 8.603, 0.147], [0.498, 5.382, 10.206], [0.107, 6.391, 4.067], [8.584, 10.462, 10.402], [4.787, 9.408, 5.085], [9.173, 3.316, 8.469], [7.291, 3.246, 6.108], [9.093, 7.834, 3.39], [1.423, 7.835, 11.13], [11.351, 9.177, 4.447], [1.006, 1.502, 0.585], [9.479, 9.035, 1.043], [10.597, 8.07, 10.473], [2.869, 9.672, 7.152], [1.727, 0.537, 9.623], [0.115, 10.448, 11.075], [6.525, 5.416, 1.348], [10.966, 6.795, 1.516], [9.422, 10.018, 6.649], [7.284, 4.127, 10.164], [9.876, 4.386, 10.959], [0.196, 0.895, 4.317], [2.885, 3.008, 10.988], [5.014, 0.096, 7.015], [7.648, 0.281, 1.953], [2.25, 8.06, 5.089], [5.3, 10.227, 9.619], [8.086, 5.352, 7.407], [3.955, 4.087, 2.248]], "Zr": [[2.191, 3.25, 1.265], [0.041, 8.93, 0.852], [5.506, 1.924, 6.037], [2.943, 7.059, 0.896]]}}, "structure_relaxed_by_dft": {"cubic_cell_side_angstrom": 11.49, "positions_angstrom": {"Ge": [[5.252, 8.752, 10.558], [0.448, 10.752, 3.849], [8.061, 0.584, 3.608], [1.054, 7.858, 3.934]], "Nb": [[8.853, 7.043, 7.579], [2.478, 2.201, 9.249], [7.967, 3.563, 4.436], [5.222, 5.221, 2.742], [9.079, 9.16, 4.968], [7.246, 3.852, 8.271], [8.026, 4.895, 0.21], [4.23, 5.858, 9.265], [3.704, 10.623, 5.83], [10.84, 4.089, 8.866], [0.108, 0.726, 10.664], [9.062, 10.6, 8.481], [5.759, 0.408, 8.954], [5.776, 7.699, 5.657], [1.984, 1.634, 4.474], [8.57, 8.625, 11.015], [0.47, 7.198, 9.541], [8.041, 1.234, 0.33], [2.393, 7.661, 7.0], [2.508, 4.007, 6.668], [9.938, 6.226, 3.24], [11.244, 5.079, 0.636]], "O": [[5.631, 4.914, 8.366], [6.695, 0.949, 4.634], [6.691, 1.032, 10.502], [3.759, 1.108, 5.124], [0.106, 3.619, 1.639], [3.019, 4.278, 8.55], [10.332, 6.187, 8.555], [4.029, 5.734, 11.047], [4.141, 6.718, 2.495], [9.601, 7.427, 5.958], [5.836, 6.262, 4.494], [0.382, 2.699, 9.645], [2.599, 6.924, 8.871], [6.747, 8.818, 11.463], [0.362, 4.151, 7.392], [4.196, 1.4, 9.229], [5.312, 7.444, 9.403], [8.236, 6.623, 11.061], [10.438, 0.208, 8.786], [4.333, 7.325, 6.835], [9.225, 10.84, 4.033], [8.718, 8.509, 8.867], [8.939, 2.13, 3.708], [4.251, 3.597, 6.055], [9.298, 5.038, 1.822], [7.305, 8.931, 4.88], [1.597, 8.111, 2.29], [1.692, 3.39, 4.94], [2.407, 1.778, 2.752], [6.204, 2.237, 7.96], [2.133, 5.87, 6.421], [9.772, 1.319, 11.254], [1.753, 5.288, 0.956], [0.29, 10.49, 2.177], [0.672, 8.067, 7.832], [9.019, 5.087, 4.5], [2.136, 10.851, 4.578], [7.495, 11.486, 8.068], [6.995, 7.602, 7.009], [7.798, 2.913, 0.922], [2.182, 2.177, 7.31], [6.353, 3.736, 3.626], [3.967, 8.573, 0.18], [0.527, 5.372, 10.185], [0.157, 6.36, 4.069], [8.609, 10.461, 10.392], [4.799, 9.38, 5.084], [9.151, 3.307, 8.472], [7.325, 3.232, 6.124], [9.146, 7.813, 3.371], [1.428, 7.814, 11.136], [11.343, 9.157, 4.472], [1.01, 1.483, 0.527], [9.471, 9.01, 1.058], [10.58, 8.028, 10.48], [2.906, 9.678, 7.164], [1.718, 0.547, 9.548], [0.125, 10.412, 11.042], [6.492, 5.365, 1.386], [10.962, 6.774, 1.52], [9.375, 9.917, 6.667], [7.256, 4.121, 10.162], [9.847, 4.422, 10.915], [0.176, 0.887, 4.448], [2.887, 3.001, 10.95], [5.017, 0.113, 6.976], [7.697, 0.251, 1.923], [2.271, 8.087, 5.104], [5.223, 10.234, 9.597], [8.073, 5.364, 7.429], [3.932, 4.024, 2.251]], "Zr": [[2.182, 3.207, 1.255], [0.046, 8.929, 0.87], [5.511, 1.942, 5.995], [2.941, 7.022, 0.913]]}}, "run_times": ["melt and quench on the learned potential PET-MAD-S 1.6 (with VASP's single points, to correct its pressure), 6 runs (97 to 104 atoms): 8,528 to 11,333 s each on 4 vCPUs (AMD EPYC).", "r²SCAN+rVV10 relaxation in VASP, 6 runs (97 to 104 atoms): 852 to 2,145 s each on 16 vCPUs (AMD EPYC, Intel Xeon).", "r²SCAN response to a field in VASP, 4 runs (97 to 101 atoms): 3,506 to 5,817 s each on 16 vCPUs (AMD EPYC, Intel Xeon).", "r²SCAN response to a field in VASP (again, by damped steps, as the Born charges had missed their sum rule) (101 atoms): 7,959 s on 16 vCPUs (AMD EPYC).", "r²SCAN+rVV10 force constants in VASP, 4 runs (97 to 101 atoms): 1,032 to 1,455 s each on 16 vCPUs (AMD EPYC, Intel Xeon).", "r²SCAN+rVV10 elastic constants in VASP, 6 runs (97 to 104 atoms): 1,633 to 4,077 s each on 16 vCPUs (AMD EPYC, Intel Xeon).", "HSE06 levels in VASP, 4 runs (97 to 101 atoms): 211 to 520 s each on 16 vCPUs (AMD EPYC, Intel Xeon).", "r²SCAN optical spectrum in VASP, 4 runs (97 to 101 atoms): 535 to 1,979 s each on 16 vCPUs (AMD EPYC, Intel Xeon)."]}